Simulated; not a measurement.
{"formula": "Cu2Al2TeSe3", "space_group": "C2", "property": "effective masses", "method": {"name": "r²SCAN without spin–orbit coupling or phonons, as the bare bands' conductivity masses, averaged over each edge's carriers at 300 K", "program": "The DFT code and BoltzTraP2 26.3.1", "known_error": "In our tests against HSE06 with spin–orbit coupling, r²SCAN's mean masses were 8% off for the electrons of 12 semiconductors and 13% off for the holes of nine, which were mostly too light."}, "notes": ["A carrier's mass is the harmonic mean over directions.", "The distance to the next band is the least at one k-point, among the states within 0.1 eV of the edge.", "Spin–orbit coupling on its heavy atoms can change the masses markedly.", "The remaining notes are on the crystal's structure and ground state.", "r²SCAN puts Cu's and Ag's filled d levels too high, so such a compound's gap is typically 0.6 to 1.1 eV too narrow, and can close."], "structure": {"cell": {"a": 12.588, "b": 5.706, "c": 5.711, "beta": 116.32}, "sites": [["Cu", "4c", 0.131, 0, 0.8682], ["Al", "4c", 0.1294, 0.5246, 0.3908], ["Te", "2a", 0, 0.2562, 0], ["Se", "2b", 0, 0.7639, 0.5], ["Se", "4c", 0.2499, 0.2649, 0.746]], "relaxed_in": "r²SCAN", "starting_structure": "a calculated one from the Open Quantum Materials Database"}, "values": {"electron_mass_mₑ": 0.18, "electron_masses_by_direction_mₑ": {"at 12° from the normal to the bc plane": 0.17, "along b": 0.18, "at 12° from c": 0.18}, "electron_density_of_states_mass_mₑ": 0.17, "effective_density_of_conduction_states_at_300_K_per_cm3": 1.8e+18, "conduction_bottom_at": "Γ", "distance_to_the_next_conduction_band_eV": 0.73, "hole_mass_mₑ": 0.78, "hole_masses_by_direction_mₑ": {"at 29° from the normal to the ab plane": 0.46, "along b": 0.94, "at 29° from a": 1.6}, "hole_density_of_states_mass_mₑ": 0.89, "effective_density_of_valence_states_at_300_K_per_cm3": 2.1e+19, "valence_top_at": "Γ", "distance_to_the_next_valence_band_eV": 0.05}, "ground_state": {"method": "r²SCAN", "program": "dft", "energy_above_hull_meV_per_atom": 16, "magnetic_order": "none"}, "run_times": {"this_property": ["r²SCAN single point with band energies (8 atoms, 48 k-points, bands at 86 k-points): 22 s on 4 vCPUs (AMD EPYC).", "r²SCAN single point with band energies, 4 runs (8 atoms, 48 k-points): from 15 s (bands at 277 k-points) to 24 s (bands at 320 k-points) on 16 vCPUs (AMD EPYC), summing to 76 s.", "BoltzTraP2, band interpolation and Boltzmann transport (8 atoms, 4 bands, 607 irreducible k-points): 6 s on 4 vCPUs (AMD EPYC).", "Together these used 22 vCPU-minutes."]}}